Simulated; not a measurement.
{"material": "amorphous Ta₀.₇Si₀.₃O₁.₄₃N₀.₆₁ on InAlAs₂", "family": "amorphous insulators on silicon, germanium and other cubic channels", "design": {"channel": "InAlAs2", "host": "Ta", "guest": "Si", "share": 0.3, "nitrogen": 0.3}, "what": "one periodic stack of amorphous Ta₀.₇Si₀.₃O₁.₄₃N₀.₆₁ and InAlAs₂(001), with two interfaces", "formula": "Al24In24Ta33As40N31O76Si14", "method": "A stack is periodic, with two abrupt interfaces on InAlAs₂(001), and has no native oxide, interlayer, hydrogen or fixed charge. Both of the channel's faces end in Al and In. The insulator has just enough extra anions to take the electrons of the faces' cut bonds. The channel is an unstrained, ordered cell of eight atoms, and not a random alloy. The insulator was melted and quenched between the faces by the learned potential PET-MAD, with every mass set to 25 u, under restraints that keep the channel whole, its back bonds free of anions, the anions apart and the film unpolarised. Then r²SCAN relaxed it for up to about eight steps at one k-point, with the channel's inner planes held, and lined up the two sides by the potentials at their atoms. The insulator's edges are medians over 6 cells of the glass alone, which PET-MAD quenched and r²SCAN relaxed. They are from PBE0 with 1/ε∞ of exact exchange, in one snapshot of PET-MAD's zero-point and 300 K vibrations. The channel's edges are HSE06's at r²SCAN's lattice, with the valence edge raised as spin–orbit coupling raises r²SCAN's. The code is our DFT code, but for the channel's lattice and spin–orbit shift and the glass's ε∞, which are VASP's.", "check_against_measurements": {"summary": "This method failed its check, against internal photoemission from one group on 12 channels and photoemission from seven groups on silicon. Between channels, a change in the insulator's conduction edge over the channel's valence edge was 0.68 eV off (root mean square), where 0.5 was allowed and predicting no change gives 0.70. A change of insulator was 0.69 eV off for electrons, against 0.64, and 0.87 for holes, against 0.92. Without silica, both were about twice as far off as predicting no change. Against internal photoemission, the conduction edges of insulators other than silica lay 0.5 eV too low on silicon, on average, and 0.5 eV too high on germanium. Barriers for holes were 0.7 eV too high on average, and Al₂O₃'s and HfO₂'s on silicon 0.9 to 2.3 eV too high. Nine of the alloy channels weren't compared, SiGe among them. The channel's gap, which the barrier for electrons subtracts, is unchecked, as are the density, the permittivity and the bonds.", "properties": {}}, "caveats": ["The potential feels no long-range field, and it sets where the ions near the interface end up, and so the interface's dipole. Melting eight pairs again in r²SCAN moved their mean barriers by up to 0.7 eV, and the standard errors leave that out.", "A stack has a gap if r²SCAN gives it over 0.3 eV at its one k-point. The others are averaged in, and the mean is unsound if they are the majority.", "By our own rule, a cell is partly crystallised if its cations' strongest Bragg peak is over half a perfect crystal's. Glassy ones have 0.15 to 0.4 of it, and some lie between.", "The hybrid's gaps of these glasses can miss those of real films by about 2 eV either way. Silica's is 9.9 eV against a measured 8.9 (Afanas'ev and Stesmans, 2000)."], "this_stack": {"electron_barrier_ev": 1.069, "hole_barrier_ev": 1.909, "r2scan_gap_at_one_k_point_ev": 1.746}, "mean_of_all_stacks": {"electron_barrier_ev": 0.884, "hole_barrier_ev": 2.088, "percent_with_a_gap": 100.0}, "partly_crystallised": false, "strongest_bragg_peak_of_the_cations": 0.179, "mean_atom_of_the_channel_faces": {"bonds_to_insulator_anions": 1.938, "bonds_to_insulator_cations": 0.125, "bonds_along_the_face": 0.0, "share_with_under_four_bonds": 0.062}, "largest_force_left_ev_angstrom": 0.07, "quench_ps": 13.8, "structure_from_learned_potential": {"lattice_angstrom": [[11.771, 0.0, 0.0], [0.0, 11.771, 0.0], [0.0, 0.0, 32.773]], "sites_fractional": [["Al", 0.9946, 0.974, 0.453], ["In", 0.2645, 0.2648, 0.4389], ["Al", 0.9904, 0.5029, 0.4473], ["In", 0.208, 0.7093, 0.45], ["Al", 0.479, 0.9819, 0.4564], ["In", 0.7671, 0.3033, 0.4569], ["Al", 0.4736, 0.4825, 0.4519], ["In", 0.7807, 0.7744, 0.4456], ["As", 0.1071, 0.3766, 0.4034], ["As", 0.3884, 0.1122, 0.4031], ["As", 0.1084, 0.8642, 0.4037], ["As", 0.3748, 0.6191, 0.4045], ["As", 0.613, 0.3806, 0.4053], ["As", 0.8885, 0.1352, 0.4136], ["As", 0.6133, 0.8778, 0.4076], ["As", 0.8916, 0.6317, 0.399], ["Al", 0.9942, 0.2451, 0.3607], ["In", 0.2464, 0.9944, 0.3595], ["Al", 0.0005, 0.7501, 0.3557], ["In", 0.2464, 0.4984, 0.3577], ["Al", 0.5032, 0.2478, 0.3604], ["In", 0.7527, 0.0077, 0.3637], ["Al", 0.4994, 0.75, 0.3613], ["In", 0.7494, 0.5018, 0.3597], ["As", 0.1142, 0.125, 0.3143], ["As", 0.3858, 0.375, 0.3143], ["As", 0.1142, 0.625, 0.3143], ["As", 0.3858, 0.875, 0.3143], ["As", 0.6142, 0.125, 0.3143], ["As", 0.8858, 0.375, 0.3143], ["As", 0.6142, 0.625, 0.3143], ["As", 0.8858, 0.875, 0.3143], ["Al", 0.0, 0.0, 0.2694], ["In", 0.25, 0.25, 0.2694], ["Al", 0.0, 0.5, 0.2694], ["In", 0.25, 0.75, 0.2694], ["Al", 0.5, 0.0, 0.2694], ["In", 0.75, 0.25, 0.2694], ["Al", 0.5, 0.5, 0.2694], ["In", 0.75, 0.75, 0.2694], ["As", 0.1142, 0.375, 0.2245], ["As", 0.3858, 0.125, 0.2245], ["As", 0.1142, 0.875, 0.2245], ["As", 0.3858, 0.625, 0.2245], ["As", 0.6142, 0.375, 0.2245], ["As", 0.8858, 0.125, 0.2245], ["As", 0.6142, 0.875, 0.2245], ["As", 0.8858, 0.625, 0.2245], ["Al", 0.0, 0.25, 0.1796], ["In", 0.25, 0.0, 0.1796], ["Al", 0.0, 0.75, 0.1796], ["In", 0.25, 0.5, 0.1796], ["Al", 0.5, 0.25, 0.1796], ["In", 0.75, 0.0, 0.1796], ["Al", 0.5, 0.75, 0.1796], ["In", 0.75, 0.5, 0.1796], ["As", 0.1142, 0.125, 0.1347], ["As", 0.3858, 0.375, 0.1347], ["As", 0.1142, 0.625, 0.1347], ["As", 0.3858, 0.875, 0.1347], ["As", 0.6142, 0.125, 0.1347], ["As", 0.8858, 0.375, 0.1347], ["As", 0.6142, 0.625, 0.1347], ["As", 0.8858, 0.875, 0.1347], ["Al", 0.0016, 0.0001, 0.0894], ["In", 0.2432, 0.2547, 0.0907], ["Al", 0.0008, 0.5021, 0.0889], ["In", 0.2524, 0.7419, 0.0877], ["Al", 0.4955, 0.0052, 0.0941], ["In", 0.7484, 0.2573, 0.0887], ["Al", 0.5017, 0.5037, 0.0885], ["In", 0.7549, 0.7453, 0.0917], ["As", 0.1267, 0.3904, 0.0438], ["As", 0.3866, 0.1296, 0.0508], ["As", 0.1061, 0.8662, 0.0443], ["As", 0.4008, 0.6315, 0.0394], ["As", 0.6139, 0.3832, 0.0409], ["As", 0.8961, 0.1377, 0.0439], ["As", 0.622, 0.8875, 0.0557], ["As", 0.8764, 0.6196, 0.0441], ["Al", 0.993, 0.2853, 0.0008], ["In", 0.2761, 0.9757, 0.0119], ["Al", 0.958, 0.768, 0.0002], ["In", 0.3045, 0.4618, 0.9983], ["Al", 0.5009, 0.243, 0.001], ["In", 0.7257, 0.0365, 0.0113], ["Al", 0.5218, 0.7833, 0.0037], ["In", 0.7246, 0.5298, 0.9923], ["Ta", 0.8417, 0.1697, 0.7847], ["Ta", 0.6592, 0.4651, 0.7207], ["Si", 0.0827, 0.4861, 0.8565], ["O", 0.2134, 0.1696, 0.6885], ["O", 0.1573, 0.6685, 0.7769], ["Ta", 0.3828, 0.3744, 0.7481], ["N", 0.4574, 0.3862, 0.5463], ["O", 0.1748, 0.8202, 0.6345], ["O", 0.4233, 0.1437, 0.9221], ["O", 0.6427, 0.2907, 0.5071], ["O", 0.8453, 0.3141, 0.625], ["Ta", 0.488, 0.1664, 0.8626], ["Ta", 0.6126, 0.7485, 0.6841], ["N", 0.9903, 0.4416, 0.8193], ["Si", 0.4356, 0.4356, 0.8444], ["Ta", 0.0627, 0.7032, 0.6421], ["N", 0.5667, 0.4037, 0.6695], ["O", 0.7204, 0.4925, 0.5371], ["O", 0.8098, 0.5928, 0.8505], ["N", 0.2131, 0.0034, 0.8847], ["Ta", 0.6131, 0.3666, 0.5558], ["O", 0.1831, 0.3961, 0.8447], ["N", 0.614, 0.6981, 0.8815], ["Si", 0.0179, 0.9537, 0.7636], ["O", 0.9748, 0.0792, 0.9053], ["Si", 0.2797, 0.8713, 0.8916], ["N", 0.6064, 0.2412, 0.5969], ["O", 0.6551, 0.8986, 0.5234], ["N", 0.271, 0.8263, 0.841], ["N", 0.0679, 0.7795, 0.5335], ["N", 0.1937, 0.3185, 0.616], ["O", 0.0821, 0.5851, 0.4781], ["O", 0.1112, 0.6201, 0.5974], ["O", 0.1133, 0.0294, 0.631], ["O", 0.7113, 0.5306, 0.7713], ["Si", 0.0423, 0.6918, 0.7491], ["O", 0.7831, 0.8998, 0.5855], ["Si", 0.3664, 0.2777, 0.9246], ["N", 0.7574, 0.5125, 0.9254], ["Ta", 0.8511, 0.5172, 0.8023], ["N", 0.3983, 0.3282, 0.9714], ["O", 0.7757, 0.8033, 0.694], ["N", 0.8858, 0.019, 0.6682], ["Ta", 0.4433, 0.5051, 0.6706], ["O", 0.6839, 0.4539, 0.6066], ["Si", 0.2111, 0.945, 0.6133], ["Ta", 0.1187, 0.6324, 0.536], ["Ta", 0.8908, 0.4172, 0.9252], ["O", 0.9404, 0.7959, 0.6311], ["Ta", 0.4225, 0.2311, 0.5143], ["N", 0.4528, 0.5131, 0.7303], ["O", 0.0479, 0.2351, 0.9563], ["N", 0.7963, 0.3981, 0.7013], ["O", 0.4284, 0.8535, 0.4783], ["O", 0.3179, 0.3903, 0.6889], ["O", 0.0103, 0.2454, 0.6748], ["N", 0.5528, 0.0049, 0.579], ["O", 0.3803, 0.3716, 0.8051], ["O", 0.1825, 0.0462, 0.9657], ["Ta", 0.8137, 0.8891, 0.6484], ["O", 0.8361, 0.1325, 0.8406], ["Si", 0.09, 0.9221, 0.5336], ["Si", 0.7358, 0.7996, 0.9543], ["N", 0.6463, 0.901, 0.9357], ["Ta", 0.6859, 0.3034, 0.6419], ["O", 0.9727, 0.2551, 0.7715], ["Ta", 0.1296, 0.1272, 0.9228], ["Ta", 0.1286, 0.636, 0.9235], ["O", 0.2329, 0.5512, 0.949], ["N", 0.631, 0.8677, 0.6421], ["O", 0.2083, 0.7789, 0.9185], ["O", 0.571, 0.4436, 0.8305], ["Si", 0.9298, 0.1745, 0.8739], ["N", 0.8684, 0.9098, 0.4775], ["O", 0.3923, 0.2034, 0.7381], ["O", 0.3364, 0.9937, 0.6237], ["Ta", 0.2493, 0.1023, 0.7425], ["O", 0.3902, 0.7388, 0.7802], ["Si", 0.6292, 0.3433, 0.8023], ["O", 0.5419, 0.8076, 0.7292], ["O", 0.8356, 0.8474, 0.9849], ["N", 0.194, 0.1514, 0.7937], ["O", 0.1043, 0.9811, 0.4892], ["O", 0.2116, 0.4733, 0.546], ["Ta", 0.92, 0.4092, 0.6643], ["Ta", 0.4276, 0.7206, 0.5102], ["O", 0.1463, 0.6146, 0.8599], ["N", 0.3164, 0.9681, 0.7674], ["N", 0.4337, 0.3286, 0.8817], ["O", 0.975, 0.989, 0.552], ["O", 0.0716, 0.446, 0.6828], ["N", 0.8716, 0.4427, 0.4752], ["Ta", 0.2282, 0.0007, 0.8255], ["N", 0.2735, 0.6852, 0.5143], ["Ta", 0.5647, 0.8488, 0.8787], ["Si", 0.8212, 0.5428, 0.5072], ["O", 0.1969, 0.9448, 0.5642], ["O", 0.4796, 0.1438, 0.6675], ["Ta", 0.5217, 0.0095, 0.9444], ["O", 0.0475, 0.2167, 0.8533], ["Ta", 0.0316, 0.084, 0.6757], ["O", 0.6803, 0.1882, 0.682], ["O", 0.7365, 0.0901, 0.529], ["O", 0.7122, 0.6948, 0.5932], ["Ta", 0.6189, 0.843, 0.5845], ["Ta", 0.4641, 0.8905, 0.7711], ["O", 0.9973, 0.8213, 0.7532], ["Si", 0.7369, 0.63, 0.8926], ["O", 0.5352, 0.0241, 0.7449], ["O", 0.0281, 0.6933, 0.9619], ["N", 0.9041, 0.5566, 0.6367], ["N", 0.3769, 0.2034, 0.573], ["N", 0.4218, 0.8769, 0.9029], ["O", 0.6445, 0.7138, 0.9799], ["O", 0.3625, 0.4928, 0.6182], ["O", 0.7082, 0.1562, 0.7571], ["O", 0.5426, 0.8875, 0.8206], ["O", 0.5786, 0.0461, 0.8853], ["Ta", 0.1748, 0.3224, 0.6706], ["Ta", 0.4538, 0.1088, 0.6111], ["O", 0.4934, 0.7557, 0.5619], ["O", 0.383, 0.0879, 0.8344], ["Ta", 0.5616, 0.1681, 0.7219], ["O", 0.9008, 0.026, 0.7691], ["N", 0.57, 0.3297, 0.7532], ["O", 0.8925, 0.386, 0.9815], ["O", 0.2764, 0.2032, 0.4984], ["O", 0.7716, 0.3478, 0.8035], ["O", 0.8645, 0.2825, 0.8962], ["O", 0.4924, 0.6602, 0.6597], ["O", 0.8053, 0.7285, 0.9197], ["O", 0.4399, 0.9035, 0.9842], ["O", 0.0817, 0.9536, 0.8077], ["O", 0.4083, 0.3549, 0.4671], ["O", 0.5953, 0.2249, 0.8262], ["O", 0.9115, 0.5698, 0.5472], ["N", 0.0946, 0.0215, 0.7265], ["O", 0.3731, 0.5622, 0.8437], ["Ta", 0.3032, 0.3908, 0.5798], ["Si", 0.6055, 0.0333, 0.5311], ["Ta", 0.8302, 0.9586, 0.5306], ["N", 0.5869, 0.1201, 0.9806], ["O", 0.5008, 0.5944, 0.4867], ["Ta", 0.2814, 0.6815, 0.8157], ["O", 0.0706, 0.6758, 0.7], ["O", 0.7747, 0.6632, 0.4927], ["O", 0.2054, 0.3576, 0.7584], ["N", 0.5095, 0.0866, 0.4979], ["Ta", 0.7987, 0.5646, 0.5925], ["N", 0.023, 0.4971, 0.905], ["Ta", 0.1103, 0.3041, 0.8019], ["O", 0.9365, 0.6141, 0.7663], ["O", 0.2351, 0.2487, 0.9143], ["O", 0.6821, 0.6071, 0.6944]]}, "structure_after_r2scan": {"lattice_angstrom": [[11.771, 0.0, 0.0], [0.0, 11.771, 0.0], [0.0, 0.0, 32.773]], "sites_fractional": [["Al", 0.9954, 0.9704, 0.4519], ["In", 0.2649, 0.2624, 0.4385], ["Al", 0.9926, 0.4987, 0.4443], ["In", 0.2073, 0.7076, 0.4492], ["Al", 0.4769, 0.9784, 0.4553], ["In", 0.7675, 0.2974, 0.4556], ["Al", 0.4731, 0.4797, 0.4513], ["In", 0.7802, 0.7726, 0.4453], ["As", 0.1095, 0.3723, 0.4019], ["As", 0.3882, 0.1111, 0.4025], ["As", 0.1094, 0.8614, 0.4028], ["As", 0.3745, 0.6185, 0.4043], ["As", 0.613, 0.3783, 0.4052], ["As", 0.8891, 0.1329, 0.413], ["As", 0.6123, 0.8748, 0.4074], ["As", 0.8906, 0.6313, 0.398], ["Al", 0.9938, 0.2434, 0.3599], ["In", 0.2457, 0.9939, 0.3593], ["Al", 0.0001, 0.7494, 0.3551], ["In", 0.2469, 0.4981, 0.3573], ["Al", 0.5026, 0.2476, 0.3602], ["In", 0.7516, 0.0056, 0.3638], ["Al", 0.4983, 0.7488, 0.3611], ["In", 0.7478, 0.5004, 0.3596], ["As", 0.1142, 0.125, 0.3143], ["As", 0.3858, 0.375, 0.3143], ["As", 0.1142, 0.625, 0.3143], ["As", 0.3858, 0.875, 0.3143], ["As", 0.6142, 0.125, 0.3143], ["As", 0.8858, 0.375, 0.3143], ["As", 0.6142, 0.625, 0.3143], ["As", 0.8858, 0.875, 0.3143], ["Al", 0.0, 0.0, 0.2694], ["In", 0.25, 0.25, 0.2694], ["Al", 0.0, 0.5, 0.2694], ["In", 0.25, 0.75, 0.2694], ["Al", 0.5, 0.0, 0.2694], ["In", 0.75, 0.25, 0.2694], ["Al", 0.5, 0.5, 0.2694], ["In", 0.75, 0.75, 0.2694], ["As", 0.1142, 0.375, 0.2245], ["As", 0.3858, 0.125, 0.2245], ["As", 0.1142, 0.875, 0.2245], ["As", 0.3858, 0.625, 0.2245], ["As", 0.6142, 0.375, 0.2245], ["As", 0.8858, 0.125, 0.2245], ["As", 0.6142, 0.875, 0.2245], ["As", 0.8858, 0.625, 0.2245], ["Al", 0.0, 0.25, 0.1796], ["In", 0.25, 0.0, 0.1796], ["Al", 0.0, 0.75, 0.1796], ["In", 0.25, 0.5, 0.1796], ["Al", 0.5, 0.25, 0.1796], ["In", 0.75, 0.0, 0.1796], ["Al", 0.5, 0.75, 0.1796], ["In", 0.75, 0.5, 0.1796], ["As", 0.1142, 0.125, 0.1347], ["As", 0.3858, 0.375, 0.1347], ["As", 0.1142, 0.625, 0.1347], ["As", 0.3858, 0.875, 0.1347], ["As", 0.6142, 0.125, 0.1347], ["As", 0.8858, 0.375, 0.1347], ["As", 0.6142, 0.625, 0.1347], ["As", 0.8858, 0.875, 0.1347], ["Al", 0.0017, 0.999, 0.0893], ["In", 0.2443, 0.2539, 0.0907], ["Al", 0.0017, 0.501, 0.0883], ["In", 0.2516, 0.7417, 0.0878], ["Al", 0.4973, 0.0038, 0.0934], ["In", 0.7469, 0.2573, 0.0889], ["Al", 0.5016, 0.5028, 0.0881], ["In", 0.7571, 0.7427, 0.0916], ["As", 0.128, 0.3888, 0.0431], ["As", 0.387, 0.1284, 0.0498], ["As", 0.1032, 0.863, 0.0435], ["As", 0.399, 0.6293, 0.0385], ["As", 0.6115, 0.3796, 0.0396], ["As", 0.8928, 0.1362, 0.0446], ["As", 0.6231, 0.8835, 0.0548], ["As", 0.8767, 0.6167, 0.0423], ["Al", 0.9964, 0.2771, 0.0015], ["In", 0.279, 0.9689, 0.013], ["Al", 0.9572, 0.764, 0.9978], ["In", 0.3044, 0.4576, 0.9966], ["Al", 0.499, 0.2379, 0.9986], ["In", 0.7256, 0.0331, 0.0105], ["Al", 0.5218, 0.7795, 0.0029], ["In", 0.7207, 0.5289, 0.9914], ["Ta", 0.8383, 0.1639, 0.783], ["Ta", 0.6588, 0.4604, 0.7177], ["Si", 0.0778, 0.4811, 0.8531], ["O", 0.2099, 0.1622, 0.6854], ["O", 0.1506, 0.6637, 0.7749], ["Ta", 0.3822, 0.3668, 0.7445], ["N", 0.4566, 0.3792, 0.5456], ["O", 0.1716, 0.8071, 0.6333], ["O", 0.4235, 0.1389, 0.9199], ["O", 0.6417, 0.2894, 0.5053], ["O", 0.8479, 0.3162, 0.6208], ["Ta", 0.4854, 0.1585, 0.8603], ["Ta", 0.6116, 0.745, 0.6817], ["N", 0.9858, 0.4355, 0.8158], ["Si", 0.4299, 0.4296, 0.8415], ["Ta", 0.0547, 0.6903, 0.6406], ["N", 0.5675, 0.3982, 0.6668], ["O", 0.7312, 0.4834, 0.5352], ["O", 0.8054, 0.5839, 0.8496], ["N", 0.2108, 0.9927, 0.8817], ["Ta", 0.6143, 0.3654, 0.554], ["O", 0.1773, 0.3903, 0.8405], ["N", 0.6121, 0.6948, 0.8798], ["Si", 0.0123, 0.9494, 0.7617], ["O", 0.9798, 0.0753, 0.903], ["Si", 0.2792, 0.8627, 0.8886], ["N", 0.6112, 0.2406, 0.594], ["O", 0.6553, 0.8962, 0.5215], ["N", 0.2704, 0.8207, 0.8377], ["N", 0.0608, 0.7758, 0.5312], ["N", 0.1961, 0.3096, 0.613], ["O", 0.0821, 0.582, 0.4753], ["O", 0.1095, 0.6141, 0.5947], ["O", 0.1115, 0.0177, 0.6302], ["O", 0.7065, 0.5213, 0.7695], ["Si", 0.0355, 0.6876, 0.7476], ["O", 0.7836, 0.8975, 0.584], ["Si", 0.3632, 0.2716, 0.9223], ["N", 0.7522, 0.5071, 0.9246], ["Ta", 0.8453, 0.5117, 0.8006], ["N", 0.397, 0.3233, 0.9687], ["O", 0.7722, 0.7996, 0.6915], ["N", 0.884, 0.0164, 0.6663], ["Ta", 0.4439, 0.5009, 0.6675], ["O", 0.6831, 0.4557, 0.6044], ["Si", 0.207, 0.9306, 0.6125], ["Ta", 0.1117, 0.6293, 0.5342], ["Ta", 0.8878, 0.4131, 0.9231], ["O", 0.9401, 0.7926, 0.6299], ["Ta", 0.4214, 0.226, 0.5137], ["N", 0.4522, 0.5074, 0.7271], ["O", 0.0589, 0.2033, 0.9632], ["N", 0.7972, 0.3974, 0.6974], ["O", 0.4252, 0.8497, 0.4763], ["O", 0.3208, 0.3824, 0.6855], ["O", 0.0105, 0.2433, 0.6713], ["N", 0.5544, 0.0004, 0.5773], ["O", 0.3738, 0.37, 0.8013], ["O", 0.1986, 0.0185, 0.9612], ["Ta", 0.813, 0.8858, 0.6462], ["O", 0.8338, 0.1257, 0.8393], ["Si", 0.0885, 0.9176, 0.532], ["Si", 0.7344, 0.7951, 0.9523], ["N", 0.6458, 0.8962, 0.933], ["Ta", 0.6882, 0.3004, 0.6397], ["O", 0.9675, 0.2489, 0.7673], ["Ta", 0.1342, 0.1109, 0.9238], ["Ta", 0.1266, 0.6292, 0.9212], ["O", 0.2296, 0.5432, 0.947], ["N", 0.629, 0.8616, 0.639], ["O", 0.2086, 0.7686, 0.9149], ["O", 0.5655, 0.4364, 0.8277], ["Si", 0.9315, 0.168, 0.8712], ["N", 0.8687, 0.9076, 0.4766], ["O", 0.3925, 0.197, 0.7351], ["O", 0.3343, 0.9775, 0.6222], ["Ta", 0.2456, 0.096, 0.7395], ["O", 0.3824, 0.7305, 0.7757], ["Si", 0.6249, 0.3368, 0.7996], ["O", 0.5356, 0.8042, 0.7257], ["O", 0.835, 0.844, 0.9824], ["N", 0.1925, 0.1457, 0.7905], ["O", 0.1058, 0.9762, 0.4878], ["O", 0.2107, 0.4681, 0.544], ["Ta", 0.9233, 0.4051, 0.6609], ["Ta", 0.4232, 0.7176, 0.509], ["O", 0.1426, 0.6079, 0.857], ["N", 0.3113, 0.9614, 0.7648], ["N", 0.4259, 0.3218, 0.8784], ["O", 0.9757, 0.989, 0.5501], ["O", 0.0762, 0.4446, 0.6774], ["N", 0.8751, 0.4359, 0.4717], ["Ta", 0.2232, 0.9967, 0.8229], ["N", 0.2689, 0.6821, 0.5129], ["Ta", 0.5627, 0.845, 0.8765], ["Si", 0.8273, 0.5359, 0.504], ["O", 0.1945, 0.9344, 0.5632], ["O", 0.4792, 0.1326, 0.6653], ["Ta", 0.522, 0.0048, 0.9428], ["O", 0.0428, 0.2097, 0.847], ["Ta", 0.0304, 0.0805, 0.6735], ["O", 0.6798, 0.1828, 0.6786], ["O", 0.7365, 0.0888, 0.5274], ["O", 0.7185, 0.6923, 0.5881], ["Ta", 0.6182, 0.8373, 0.5814], ["Ta", 0.458, 0.8818, 0.7686], ["O", 0.9919, 0.8174, 0.7511], ["Si", 0.7328, 0.6242, 0.8916], ["O", 0.5313, 0.0177, 0.7428], ["O", 0.0267, 0.6876, 0.9597], ["N", 0.9081, 0.5554, 0.6333], ["N", 0.379, 0.1926, 0.5719], ["N", 0.4201, 0.8702, 0.9008], ["O", 0.6436, 0.7099, 0.9786], ["O", 0.358, 0.4914, 0.616], ["O", 0.7063, 0.151, 0.7543], ["O", 0.5365, 0.8789, 0.8178], ["O", 0.5755, 0.0382, 0.883], ["Ta", 0.1765, 0.3168, 0.6676], ["Ta", 0.4482, 0.0935, 0.6098], ["O", 0.4916, 0.7512, 0.5603], ["O", 0.3789, 0.0831, 0.8322], ["Ta", 0.5609, 0.1598, 0.7193], ["O", 0.8941, 0.0194, 0.7672], ["N", 0.5673, 0.323, 0.7503], ["O", 0.9038, 0.3777, 0.9781], ["O", 0.2746, 0.2026, 0.4984], ["O", 0.7671, 0.3403, 0.8015], ["O", 0.8704, 0.2761, 0.895], ["O", 0.4946, 0.6546, 0.6561], ["O", 0.8034, 0.722, 0.9182], ["O", 0.4423, 0.8995, 0.9833], ["O", 0.0765, 0.95, 0.8058], ["O", 0.4083, 0.3513, 0.466], ["O", 0.5905, 0.2186, 0.8234], ["O", 0.9196, 0.5647, 0.5433], ["N", 0.0896, 0.0188, 0.725], ["O", 0.3697, 0.5572, 0.8414], ["Ta", 0.3027, 0.3878, 0.5776], ["Si", 0.6058, 0.0312, 0.5296], ["Ta", 0.8307, 0.9578, 0.5296], ["N", 0.5867, 0.1155, 0.9787], ["O", 0.4982, 0.5907, 0.4865], ["Ta", 0.2768, 0.6752, 0.813], ["O", 0.0624, 0.668, 0.6989], ["O", 0.7761, 0.6554, 0.4907], ["O", 0.2015, 0.3458, 0.7531], ["N", 0.5095, 0.0829, 0.4963], ["Ta", 0.8014, 0.5605, 0.5885], ["N", 0.0196, 0.4906, 0.9018], ["Ta", 0.1055, 0.2981, 0.7979], ["O", 0.9289, 0.6113, 0.7651], ["O", 0.2312, 0.2377, 0.9132], ["O", 0.6814, 0.6022, 0.6925]]}, "definitions": "The barrier for holes is the channel's valence edge less the insulator's, and that for electrons is the insulator's conduction edge less the channel's. By our own rule, the glass's valence edge passes over one filled level for every 20 anions, which in oxides usually puts it 0.2 to 0.7 eV under the highest, and with nitrogen can put it further. Its conduction edge passes over up to as many empty levels that are spread over fewer than ten atoms.", "run_times": ["r²SCAN and HSE06 on the channel's crystal in our DFT code (8 atoms): 322 s on 16 vCPUs (Intel Xeon).", "melt, quench and vibrations of the glass with PET-MAD, 6 runs (104 atoms): 2,142 to 2,829 s each on 4 vCPUs (AMD EPYC).", "r²SCAN relaxation of the glass in our DFT code, 6 runs (104 atoms): 184 to 1,040 s each on 16 vCPUs (AMD EPYC, Intel Xeon).", "levels of the glass in our DFT code, once with HSE06 and twice with dielectric-dependent PBE0, 6 runs (104 atoms): 223 to 390 s each on 16 vCPUs (AMD EPYC, Intel Xeon).", "melt and quench of the insulator on the channel with PET-MAD, 10 runs (242 atoms): 664 to 1,554 s each on 16 vCPUs (AMD EPYC, Intel Xeon).", "r²SCAN relaxation of the stack in our DFT code, 10 runs (242 atoms): 220 to 844 s each on 16 vCPUs (AMD EPYC, Intel Xeon)."]}